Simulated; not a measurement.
{"formula": "Ag8Au2Sn", "space_group": "C2/m", "property": "Mössbauer parameters", "of": {"nucleus": "119Sn"}, "method": {"name": "r²SCAN", "program": "dft", "known_error": "In our tests its isomer shifts missed 27 measured ones by 0.12 mm/s on average, and its splittings were typically a quarter off, and too large for tin(II)."}, "notes": ["The parameters are for atoms at rest. Velocities are for the γ ray of 23.87 keV. The splitting has the sign of eQVzz, for the excited level's tabulated quadrupole moment Q of −132 mb (Stone, IAEA, INDC(NDS)-0833, 2021).", "The isomer shift is against CaSnO₃ or SnO₂, from the density at the nucleus by a straight line that is fitted to the measured shifts of 27 sites. How well it ranks similar crystals hasn't been tested.", "Spin–orbit coupling is left out, which can move the gradients at and beside Au and Sn. In our tests it moved some heavy elements' by next to nothing, and Bi's in Bi₂Se₃ by over half."], "values": {"sites": {"Sn": {"isomer_shift_mm_per_s": 2.13, "quadrupole_splitting_mm_per_s": 0.28, "Vzz_1e21_V_per_m2": -3.33, "asymmetry": 0.27, "Vzz_axis": "towards a neighbouring Ag"}}}, "structure": {"cell": {"a": 14.898, "b": 4.17, "c": 6.572, "beta": 105.68}, "sites": [["Ag", "4i", 0.0921, 0, 0.4583], ["Ag", "4i", 0.1833, 0, 0.9105], ["Ag", "4i", 0.3602, 0, 0.8127], ["Ag", "4i", 0.4533, 0, 0.277], ["Au", "4i", 0.2739, 0, 0.3632], ["Sn", "2a", 0, 0, 0]], "relaxed_in": "r²SCAN", "starting_structure": "a calculated one from the Alexandria database"}, "ground_state": {"method": "r²SCAN", "program": "dft", "energy_above_hull_meV_per_atom": 28, "magnetic_order": "none"}, "notes_on_the_results": {"notes": ["At Sn, a coarser mesh of k-points changes the quadrupole splitting by 0.03 mm/s.", "By Löwdin's projections, Sn's valence shell holds 1.68 s and 3.25 p electrons, of which the p orbital along the axis of Vzz holds 1.13 electrons, and the two across it 1.06 each on average. These counts move charge from anions to cations, so they compare only between sites with like neighbours, and to about 0.03 electron. In our tests an imbalance of under 0.2 electron followed the gradient poorly. In a few test crystals an s electron was worth about +3.6 mm/s of shift, and a p electron −0.4."]}, "run_times": {"this_property": ["r²SCAN single point with electric field gradients, 2 runs (11 atoms): 13 s (450 k-points) and 31 s (1,024 k-points) on 16 vCPUs (AMD EPYC).", "r²SCAN single point (11 atoms, 450 k-points): 23 s on 16 vCPUs (AMD EPYC).", "Together these used 18 vCPU-minutes."]}}